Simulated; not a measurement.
{"formula": "AgAsSe2", "space_group": "R-3m", "property": "a U for most anions' p and metals' d shells, and the gap", "method": {"name": "ACBN0, starting from the crystal as relaxed in r²SCAN", "program": "Octopus 16.4; Quantum ESPRESSO 7.5", "run_in": "PBEsol+U by ACBN0", "as_run": ["Octopus calculated a U, less its J, for each shell below, from its own orbitals and occupations by ACBN0, self-consistently in PBEsol, without spin or spin–orbit coupling and with no atom moved."], "by_quantity": ["band gap: PBEsol with ACBN0's U's"], "in_general": "ACBN0 gives most anions' p shells and most metals' filled or filling d shells a U, from their Hartree–Fock energy, self-consistently in PBEsol without spin–orbit coupling. Its orbitals aren't orthogonalised, which can change gaps by 1 eV. A magnet starts from its ground state's order, and its orbitals' states aren't searched. On 67 crystals, four magnetic, our tests missed measured gaps by 0.5 eV on average, and by up to 2.4. Octopus calculates the U's and the bands, and Quantum ESPRESSO checks the gap with the same U's. Our own scripts read the gaps from them."}, "notes": ["Octopus calculated a U, less its J, for each shell below, from its own orbitals and occupations by ACBN0, self-consistently in PBEsol, without spin or spin–orbit coupling and with no atom moved.", "The band edges were sought on the k-mesh, and at the ground state's own edges and nearest valleys."], "values": {"band_gap_by_ACBN0_in_eV": 0.24, "mean_U_of_the_most_electronegative_anion's_p_shell_by_ACBN0_in_eV": 2.3}, "structure": {"cell": {"a": 3.892, "c": 19.619}, "sites": [["Ag", "3a", 0, 0, 0], ["As", "3b", 0, 0, 0.5], ["Se", "6c", 0, 0, 0.2454]], "relaxed_in": "r²SCAN", "starting_structure": "a measured one from the Crystallography Open Database"}, "notes_on_the_results": {"notes": ["Hubbard U: Ag 4d 9.01, As 4p 0.69 and Se 4p 2.28 eV. No other shell gets one. A state counts towards a U by its share on that shell, so the U is smaller, often by half, where the shell's band mixes with another.", "Band gap: those U's give 0.24 eV (Quantum ESPRESSO, which checks it, gives 0.24 eV). It is indirect, and the least direct one is 1.03 eV. In plain PBEsol, on the same structure, there is no gap."]}, "run_times": {"this_calculation": ["Octopus, PBEsol ACBN0 self-consistent DFT+U ground state with a second run without U (4 atoms, 32 k-points, 24×42×24 real-space grid): 3.1 min on 16 vCPUs (AMD EPYC)."]}}